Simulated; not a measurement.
{"formula": "GeO2", "space_group": "Pbcn", "property": "point defect", "of": {"defect": "Tb on Ge's site"}, "method": {"name": "HSE06 supercell at one k-point, with the atoms held where r²SCAN left them after a search in PBEsol, and corrected for its size, with the 4f electrons of Tb held in the core, as many as Tb³⁺ has", "program": "VASP 6.6.1, with our DFT code for the band gap and the permittivities, and pydefect 0.10.1 for the correction", "known_error": "This sort of defect wasn't checked systematically, but donors' levels deeper than 0.1 eV were 0.3 eV from measured ones on average, and anion vacancies' 0.5 eV; any level at which the 4f shell of Tb gains or loses an electron is missing, and so is any charge that needs one; it binds localised holes less deeply than our study in r²SCAN, by up to 2 eV in the widest gaps."}, "notes": ["Charges from +1 to −1 were calculated, in a supercell of 96 atoms whose images lie 10.1 Å apart. There, at one mean-value k-point, away from Γ, VASP relaxed six defect structures with PBEsol, and then, with r²SCAN, the best at each charge that the defect held. A relaxation stops, often at its first step in the second functional, once it is predicted to gain under 4 meV more in the first or 8 meV in the second, and that gain is counted. One that runs out of steps may have up to 50 meV left. The size correction (after Kumagai and Oba) uses a static permittivity of 12.0 to 13.7 by axis.", "The 4f electrons of Tb are held in the core, so any band edge, level or trapping that they would bring is left out.", "Only the nearest neighbours are listed, so longer bonds may be left out.", "The remaining notes are on the crystal's structure and ground state.", "The gap in r²SCAN is typically 20 to 30% too narrow, by our tests."], "caution": "Some of these results are doubtful; see the notes after them.", "values": {"host_band_gap_eV": 3.98, "stable_charges": [0, -1], "further_charges_may_be_stable": true, "transition_levels": [{"charges": "0/-1", "above_valence_band_eV": 0.93, "below_conduction_band_eV": 3.05}]}, "structure": {"cell": {"a": 4.31, "b": 5.326, "c": 4.771}, "sites": [["Ge", "4c", 0, 0.1578, 0.25], ["O", "8d", 0.2319, 0.1133, 0.5794]], "relaxed_in": "r²SCAN", "starting_structure": "a calculated one from the Materials Project"}, "ground_state": {"method": "r²SCAN", "program": "our DFT code", "energy_above_hull_meV_per_atom": 36, "magnetic_order": "none"}, "notes_on_the_results": {"notes": ["VASP then ran HSE06 on three of the defect's structures and on the perfect cell, with the atoms held. Those are the states that were stable in r²SCAN or might become so, and the hybrid hasn't tested any other charge. The valence-band top is the perfect cell's highest level, moved by r²SCAN's step from its k-point to the true top, and the gap of 4.0 eV is HSE06's by our DFT code.", "As the Fermi level rises through the gap, the defect's charge goes from 0 to −1. (0/−1) lies 0.93 eV above the valence-band top and 3.05 eV below the conduction-band bottom. No positive state was found to be stable in the gap (but no starting structure put a second hole into the first one's distortion).", "Counting from the valence-band top, the study from r²SCAN's energies, in the same gap, has (0/−1) at 1.32 eV. That study's energy at a charge of 0 isn't plain r²SCAN's, whose self-interaction tends to spread a carrier. The trapped hole's energy is taken from its orbital, as calculated in the same structure without that carrier.", "At a charge of −1, it has 6 O at 2.06 to 2.26 Å, where Ge had 6 O at 1.87 to 1.94 Å. At a charge of 0, with one unpaired electron and 84% of the atoms' spin on two O, it has 6 O at 2.05 to 2.25 Å, where Ge had 6 O at 1.87 to 1.94 Å.", "With self-interaction taken out, the study in r²SCAN traps a hole 1.32 eV from the valence-band top, at a charge of 0. Methods can differ by half an eV or more on such a carrier, even on one structure.", "HSE06 often makes so wide a gap too narrow, by a few tenths of an eV or, in the widest, by over 2 eV, so levels may lie further from one edge or both than is given, and one just inside the true gap may be missed.", "The remaining notes are on the crystal's structure and ground state.", "The crystal lies 36 meV per atom above another structure of this formula, one from the Materials Project in space group P4_2/mnm."]}, "run_times": {"this_property": ["Our DFT code, r²SCAN single point (12 atoms, 96 k-points): 5 s on 4 vCPUs (AMD EPYC).", "Our DFT code, HSE06 single point (12 atoms, 108 k-points): 21 s on 16 vCPUs (AMD EPYC).", "Our DFT code, r²SCAN single point with band energies (12 atoms, 216 k-points, bands at 4 k-points): 8 s on 4 vCPUs (AMD EPYC).", "Our DFT code, r²SCAN DFPT Γ-point phonons, permittivity and Born charges with their ground state (12 atoms, 150 k-points, further k-points of its own for the field's response): 25 s on 16 vCPUs (AMD EPYC).", "pydefect, finite-size charge corrections, 15 runs: 2 to 4 s each on 4 vCPUs (AMD EPYC), summing to 46 s.", "Its runs, timed or not, include those on the perfect crystal, and the semilocal search for the defect's structures."]}}